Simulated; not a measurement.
{"formula": "Cd2Sn2Sb3P", "space_group": "C2", "property": "orbital make-up of the electronic states", "method": {"name": "r²SCAN+rVV10, with Löwdin's projections of the states", "program": "our DFT code", "known_error": "In our tests on 61 crystals, our DFT code and VASP agreed within 0.05 eV on a centre and 1 point on a share nine times in ten, but another choice of orbitals often changes a share by 10 to 60% of itself, and typically moves a centre by 0.1 eV, or by 0.3 for an early metal's d and 0.7 for a metal's p."}, "notes": ["Our DFT code projects the states on free atoms' orbitals, made orthogonal by Löwdin's method, and our own script averages over energy, so counts and shares are approximate.", "A shell's centre is the mean energy of the middle 80% of its filled states, over all its element's atoms, and its marks are the means around their 10% and 90% points. Its count includes its share of the bonds, so a formally empty shell has one too.", "In our tests against measurement (in arXiv:1505.05245 and arXiv:2007.11150), r²SCAN put the d states of Zn and Cd 1.6 to 3.2 eV too high.", "Energies are from the valence-band top, and states are counted down to −17 eV. A shell may have gaps between its marks, so its centre is a mean and needn't be a level. Weight in a distant band can pull a mark far out, and the centre too.", "The shares of the highest filled and the lowest empty state are means over any states that are degenerate with them. Those within 0.3 eV can differ, since a flatter band nearby can outweigh that state.", "The rest of the states lies in shells that aren't named, such as most elements' outer s, or in no orbital, as between the atoms. Most metals' empty p shells aren't projected on, so their neighbours' counts and shares take in part of that weight.", "These states are calculated without spin–orbit coupling, which would split Sb 5p and Sn 5p, and could mix or swap the make-up of the band edges."], "caution": "Some of these results are doubtful; see the notes after them.", "structure": {"cell": {"a": 13.969, "b": 6.405, "c": 6.342, "beta": 116.16}, "sites": [["Cd", "4c", 0.1146, 0, 0.8412], ["Sn", "4c", 0.121, 0.4641, 0.3846], ["Sb", "2a", 0, 0.7269, 0], ["Sb", "4c", 0.2497, 0.7255, 0.7581], ["P", "2b", 0, 0.2409, 0.5]], "relaxed_in": "r²SCAN+rVV10", "starting_structure": "a calculated one from the Open Quantum Materials Database"}, "values": {"filled_shells": {"Cd 4d": {"electrons_per_atom": 10.0, "centre_eV": -8.81, "lower_mark_eV": -9.3, "upper_mark_eV": -8.4}, "Sn 5s": {"electrons_per_atom": 1.4, "centre_eV": -8.11, "lower_mark_eV": -11.4, "upper_mark_eV": -5.1}, "Sn 5p": {"electrons_per_atom": 2.3, "centre_eV": null, "lower_mark_eV": null, "upper_mark_eV": -1.6}, "Sb 5s": {"electrons_per_atom": 1.7, "centre_eV": -9.3, "lower_mark_eV": -10.7, "upper_mark_eV": -4.6}, "Sb 5p": {"electrons_per_atom": 3.8, "centre_eV": -2.43, "lower_mark_eV": -5.9, "upper_mark_eV": -0.7}, "P 3p": {"electrons_per_atom": 4.1, "centre_eV": -3.09, "lower_mark_eV": -6.6, "upper_mark_eV": -1.2}}, "shares_within_0.3_eV_of_the_valence_band_top_percent": {"Sb 5p": 70, "P 3p": 16, "Sn 5p": 6, "Cd 4d": 2, "Sb 5s": 1, "the rest": 5}, "shares_within_0.3_eV_of_the_conduction_band_bottom_percent": {"Sb 5p": 24, "Sn 5s": 20, "Sb 5s": 15, "P 3p": 4, "Sn 5p": 3, "the rest": 33}, "shares_of_the_highest_filled_state_percent": {"Sb 5p": 74, "P 3p": 15, "Sn 5p": 4, "Cd 4d": 2, "the rest": 5}, "shares_of_the_lowest_empty_state_percent": {"Sn 5s": 22, "Sb 5s": 19, "Sb 5p": 18, "Sn 5p": 2, "the rest": 38}}, "ground_state": {"method": "r²SCAN+rVV10", "program": "our DFT code", "energy_above_hull_meV_per_atom": 17, "magnetic_order": "none"}, "notes_on_the_results": {"notes": ["Part of Sn 5p lies far down, among the s bands, which pull its lower mark down to −10.0 eV, and can pull its centre too, which comes out at −4.07 eV, so neither is given as a value.", "At the conduction-band bottom the band is so light that few k-points lie near it, so the shares within 0.3 eV of it may be off by 10 points.", "The remaining notes are on the crystal's structure and ground state.", "In r²SCAN+rVV10, a gap as narrow as this crystal's is often half the real one, or less."]}, "run_times": {"this_property": ["Our DFT code, r²SCAN+rVV10 single point with density of states (8 atoms, 6×6×6 k-mesh, 10×10×10 k-mesh for the density of states): 79 s on 16 vCPUs (Intel Xeon)."]}}